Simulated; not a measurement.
{"formula": "LiVRuSi", "space_group": "F-43m", "property": "refractive index and optical absorption", "method": {"name": "r²SCAN by independent particles, moved to HSE06's gap, without excitons, local fields, phonons or spin–orbit coupling", "program": "dft", "known_error": "In our tests on 54 crystals with direct gaps over 1.2 eV, it missed the refractive index measured below the gap by 3% on average, while Abbe numbers were about a quarter too high, and absorption near the edge was often only half the measured."}, "notes": ["The onsets share the error of HSE06's gap. In our tests on 13 compounds of Ru, Rh or Os without moments, to which it gave under 2.3 eV, HSE06's gap was always wider than the measured one, by 0.35 eV on average.", "Coordinates of k are in the reciprocal axes of the conventional cell.", "The remaining notes are on the crystal's structure and ground state.", "In an intermetallic compound, boride, carbide or silicide of a transition metal, the gap in r²SCAN can be too wide as well as too narrow."], "caution": "Some of these results are doubtful; see the notes after them.", "structure": {"cell": {"a": 5.821}, "sites": [["Li", "4a", 0, 0, 0], ["V", "4c", 0.25, 0.25, 0.25], ["Ru", "4b", 0.5, 0.5, 0.5], ["Si", "4d", 0.75, 0.75, 0.75]], "relaxed_in": "r²SCAN", "starting_structure": "a calculated one from the Open Quantum Materials Database"}, "values": {"refractive_index_at_long_wavelengths": 5.06, "electronic_permittivity": 25.6, "refractive_index_at_589_nm": 5.16, "abbe_number": null, "onset_of_direct_absorption_at_1_per_μm_eV": 1.47, "onset_above_band_gap_eV": 0.49, "onset_of_direct_absorption_at_10_per_μm_eV": 1.49, "direct_absorption_at_589_nm_per_μm": 93, "efficiency_of_an_ideal_solar_cell_0.5_μm_thick_by_direct_absorption_percent": 18.7}, "ground_state": {"method": "r²SCAN", "program": "dft", "energy_above_hull_meV_per_atom": 9, "magnetic_order": "none"}, "notes_on_the_results": {"notes": ["Every transition is moved up by 0.42 eV, which makes the least direct gap 1.47 eV, as in HSE06. The band gap in HSE06 is 0.98 eV, and without phonons nothing is absorbed between the two.", "The transition across r²SCAN's least direct gap, at a point near k = (0.87, 0.46, 0), is weak: its Kane energy 2|p|²/m is 0.81 eV, as a mean over polarisations. No transition at that point up to 3.0 eV higher has a mean Kane energy of 1 eV. But absorption is strong just above that gap, so the transition across the least direct gap doesn't describe the edge.", "Up to 8 eV, the mean ε₂, smoothed by 0.1 eV, has peaks of 46 at 2.0 eV, 24 at 4.1 eV and 10 at 6.9 eV.", "Light of 589 nm lies above the direct gap, so the index there is the real part of a complex one, which we haven't tested and which can change fast with the wavelength. The index doesn't rise from 656 nm to 486, where it is 6.61 and 3.81, so it has no Abbe number.", "Sunlight (AM1.5G) offers 49.6 mA/cm² above the band gap of 0.98 eV, of which a film 500 nm thick on a mirror, with no reflection at its front, absorbs 30.1 by direct transitions. With only the radiative loss of a perfect absorber with that gap, a film's efficiency would be 18.7%. With so indirect a gap a real film also absorbs with a phonon's help, as silicon does, and could be far more efficient."]}, "run_times": {"this_property": ["HSE06 single point with band energies (4 atoms, 7×7×7 k-mesh, bands at 6 k-points): 6 s on 16 vCPUs (AMD EPYC).", "r²SCAN single point with independent-particle optics (4 atoms, 9×9×9 k-mesh, 40 bands, k·p interpolation between the k-points): 9 s on 4 vCPUs (AMD EPYC).", "r²SCAN single point with independent-particle optics (4 atoms, 9×9×9 k-mesh, 1 k-point for the optics, 16 empty bands): 4 s on 4 vCPUs (AMD EPYC).", "Together these used 2.5 vCPU-minutes."]}}